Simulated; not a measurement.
{"formula": "CuC2N3", "space_group": "Cmcm", "property": "lattice thermal conductivity", "of": {"temperature_K": 300}, "method": {"name": "the phonons' Boltzmann equation by relaxation times, with three-phonon and isotope scattering, and wave-like tunnelling between branches, on forces from r²SCAN+rVV10", "program": "The DFT code and phono3py 4.13, with our own scripts for the force constants", "known_error": "In our tests near 300 K, some in PBEsol, crystals that were too anharmonic for this method or had imaginary modes came out at 0.3 to 4 times the measured value."}, "notes": ["The crystal is taken as perfectly ordered, and any mixing of its elements on one kind of site, as in a solid solution, would usually lower the conductivity, and greatly if their masses differ widely.", "An element's sites are numbered in the order in which the structure lists them.", "Wavevectors q are in the reciprocal axes of the conventional cell.", "The remaining notes are on the crystal's structure and ground state.", "The gap in r²SCAN+rVV10 is typically 20 to 30% too narrow, by our tests."], "caution": "Some of these results are doubtful; see the notes after them.", "structure": {"cell": {"a": 3.37, "b": 5.791, "c": 15.611}, "sites": [["Cu", "4a", 0, 0, 0], ["C", "8f", 0, 0.1842, 0.1767], ["N", "4c", 0, 0.2846, 0.25], ["N", "8f", 0, 0.1197, 0.1059]], "relaxed_in": "r²SCAN+rVV10", "starting_structure": "a calculated one from the Materials Cloud three-dimensional crystals database, as copied in the data set Massive Atomic Diversity"}, "values": {"conductivity_W_per_m_K": null}, "ground_state": {"method": "r²SCAN+rVV10", "program": "dft", "energy_above_hull_meV_per_atom": 346, "magnetic_order": "none"}, "notes_on_the_results": {"notes": ["The conductivity isn't settled, since the fitted force constants give imaginary phonons, among them a long sound wave of 6i cm⁻¹ at q = (1/6, 0, 0) (in the Brillouin zone of Cmcm), moving the atoms mostly along c, with 48% of its kinetic energy on Cu, 33% on N (22% on N2 and 12% on N1) and 19% on C, which may be the fit's error or a real instability.", "With the imaginary modes simply left out, phono3py gives 3.4 W/(m K) at 300 K, as a mean over directions, with principal values from 1.2 to 7.5. That is by relaxation times and tunnelling, and without four-phonon scattering. It may be far off, and counts as no value. In our test in DFT, five real crystals with modes of up to 110i cm⁻¹ came out at 0.3 to 1.9 times their measured conductivities.", "In its harmonic spectrum, by frozen waves, a mode at Γ or on the zone's boundary is too soft, beside the calculation's noise, to be sure of its frequency or that it's real."]}, "run_times": {"this_property": ["Drawing of randomly displaced supercells: 2 s on 4 vCPUs (AMD EPYC).", "r²SCAN+rVV10 single point, 66 runs: from 5 s (60 atoms, 4 k-points) to 13 s (60 atoms, 6 k-points) on 16 vCPUs, summing to 9.7 min.", "r²SCAN+rVV10 single point, 56 runs: from 10 s (36 atoms, 8 k-points) to 28 s (48 atoms, 6 k-points) on 4 vCPUs (AMD EPYC), summing to 15 min.", "r²SCAN DFPT permittivity and Born charges with their ground state (12 atoms, 128 k-points, further k-points of its own for the field's response): 31 s on 4 vCPUs (AMD EPYC 9R45).", "phono3py, harmonic phonons, after a fit of force constants to given forces (12 atoms, 702 q-points): 40 s on 16 vCPUs (Intel Xeon).", "phono3py, phonon Boltzmann transport by relaxation times with three-phonon scattering, after a fit of force constants to given forces (12 atoms, 702 q-points): 2.6 min on 16 vCPUs (AMD EPYC).", "Together these used 4.5 vCPU-hours."]}}